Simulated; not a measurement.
{"step": "CH3CHCH2* → CH3CHCH* + H*", "face": "NiAl(110)", "about": "Part of a network of reactions for the thermal atomic layer deposition of NiAl on itself. The slab was cut from the crystal at rev-vdW-DF2's lattice (a = 2.881 Å), and is 6.2 Å thick, with its lowest 50% of atoms held and Al and Ni outermost. In rev-vdW-DF2 it had the lowest surface energy of 8 endings of 5 low-index faces that aren't polar, each in its smallest cell, at chemical potentials midway between those of the film's equilibria with its two neighbouring solids. In rev-vdW-DF2's tests of this slab with Cl, CO and an adatom, a finer k-mesh than the energies' moved an energy of adsorption by up to 0.02 eV (1.2%), a wider cell (where the site was the same) by 0.01 eV (1.1%), and more held layers by 0.04 eV (2.9%), where the percentages are of those energies' mean size.", "method": "Plane-wave PAW DFT in our DFT code. rev-vdW-DF2 made the structures and vibrations, from starts that learned potentials proposed, and r²SCAN+rVV10, optB88-vdW and RPBE are single points on those structures. optB88-vdW is close kin to rev-vdW-DF2, so their agreement shows little, and RPBE has no dispersion, so it binds large fragments too weakly. A star marks what is adsorbed. Each fragment is alone in its cell on a clean face, where a film that grows is crowded and rough. Energies are electronic, with no zero-point energy unless they say so. The slab is Al32Ni32, with its lowest 32 atoms held, in a cell of 0.94 nm² by 25 Å, with a dipole correction. Its k-mesh is 2×2 shifted for structures and 3×3 for energies, which are extrapolated from a Gaussian smearing of 0.2 eV. Each energy had a search for lower electronic states. rev-vdW-DF2's also tested for a magnet, and the other methods have spin only where it found one. Wavenumbers are with the slab held still, so by the reduced mass the stretch of a bond to one of its atoms is too low, by up to about half where that atom is much the lighter. Reactants and products are each at their lowest found, and apart, from runs that aren't among those timed here. Free molecules and solids were relaxed in rev-vdW-DF2 too, in cells and meshes of their own, and each method has one cutoff for them and the slab. Atoms count as bonded within 1.22 times the sum of their covalent radii plus 0.1 Å, and hollows of different stacking aren't told apart.", "search": "The learned potential PET-MAD began 18 scans and 40 guesses with the bonds half made, and refined the lowest, which it also tried at 24 other places. Another learned potential climbed from 32 copies of the lowest tops. DFT tried 2 of the lowest paths, and a lower one may exist. Moves between sites and conformers are taken to be faster than the step. One calculator jumped between all these structures, which is the likely cause of any warning on its trajectory's energy.", "known_errors": ["Against 15 barriers of small molecules on Ru, Rh, Ir and NiAl, derived from measurements (three are those of functionals that match molecular beams, one of them RPBE), the mean absolute error was 0.41 eV (46% of the mean size) in rev-vdW-DF2, 0.50 (55%) in r²SCAN+rVV10, 0.35 (39%) in optB88-vdW and 0.16 (18%) in RPBE. On average rev-vdW-DF2 put the 7 from the gas 0.56 eV (77%) too low, the 5 splittings on the surface 0.29 eV (31%) too low and the 3 recombinations 0.28 eV (22%) too high. In rev-vdW-DF2, 29 differences between them of over 0.2 eV (0.87 on average) were 58% off, and 86% had the right sign. So rev-vdW-DF2 missed our pass mark (0.2 eV and 25%, with differences under 50% off and 85% right in sign). RPBE met it. Trends between faces are barely tested. No measured case had a halogen, a precursor or a large ligand, or was on Mo or a silicide.", "A random 162 steps were searched again on PET-MAD alone, about three times as hard and from another seed. In rev-vdW-DF2 its top was over 0.1 eV lower (about 14% of a typical barrier) in 24, and that much higher in 11. Only 10 of the lower ones were converged saddles that lead to the products, and those were at most 0.5 eV lower.", "As a test of the program alone, VASP made r²SCAN+rVV10 single points on the same structures for 1099 steps of smaller fragments without spin. Its barriers differed from our DFT code's by a mean 0.004 eV (0.6% of their mean size), and by at most 0.03."], "outcome": "The top is a saddle that was converged on DFT's forces, with a negative curvature along its mode. DFT relaxations from its two sides gave the structures before and after it. Those could stop at 0.05 eV/Å, so either may be a shelf and no true minimum.", "top_above_the_reactants_eV": {"rev-vdW-DF2": 0.78, "r²SCAN+rVV10": 0.68, "optB88-vdW": 0.89, "RPBE": 0.94, "range": "0.26 eV, 32% of their mean size (0.21 eV without RPBE)"}, "top_above_the_free_molecule_eV": {"rev-vdW-DF2": 0.36, "r²SCAN+rVV10": 0.12, "optB88-vdW": 0.51, "RPBE": 1.29, "range": "1.17 eV, 205% of their mean size (0.39 eV without RPBE)", "signs": "agree"}, "reaction_energy_eV": {"rev-vdW-DF2": 0.09, "r²SCAN+rVV10": -0.08, "optB88-vdW": 0.15, "RPBE": 0.31, "range": "0.39 eV, 248% of their mean size (0.23 eV without RPBE)", "signs": "differ"}, "rates": {"about": "By transition-state theory, at kT/h over the highest in free energy of the top and the two sides, with no tunnelling, diffusion or count of equivalent paths. Where two fragments meet, a constant is per site, and is to be multiplied by both coverages. The adsorbate's atoms vibrate harmonically on a rigid slab, with imaginary modes and those under 50 cm⁻¹ raised to that, which understates the entropy of what is loosely bound.", "°C": [200, 300, 400], "forward": {"rev-vdW-DF2_zero_point_change_to_the_top_eV": -0.17, "rev-vdW-DF2_prefactor_over_the_top_at_300_°C_per_s": "2.0e+12", "log10_rate_constant_per_s": {"rev-vdW-DF2": [5.8, 7.0, 7.9], "r²SCAN+rVV10": [6.9, 7.9, 8.6], "optB88-vdW": [4.7, 6.0, 7.0], "RPBE": [4.1, 5.6, 6.6], "range": [2.8, 2.3, 2.0], "range_without_RPBE": [2.2, 1.9, 1.6]}}, "backward": {"rev-vdW-DF2_zero_point_change_to_the_top_eV": -0.01, "rev-vdW-DF2_prefactor_over_the_top_at_300_°C_per_s": "7.1e+12", "log10_rate_constant_per_s": {"rev-vdW-DF2": [5.5, 6.8, 7.8], "r²SCAN+rVV10": [4.8, 6.3, 7.3], "optB88-vdW": [5.0, 6.4, 7.4], "RPBE": [6.1, 7.3, 8.2], "range": [1.3, 1.0, 0.9], "range_without_RPBE": [0.7, 0.5, 0.5]}}, "from_the_gas": {"about": "Of an ideal gas that is trapped at every collision, and then either leaves or takes this step, on 15 sites a nm².", "collisions_per_site_and_s_at_10_Pa": [12000.0, 11000.0, 10000.0], "log10_chance_per_collision": {"rev-vdW-DF2": [-7.3, -6.7, -6.3], "r²SCAN+rVV10": [-4.7, -4.6, -4.5], "optB88-vdW": [-8.8, -8.0, -7.4], "RPBE": [-17.2, -14.9, -13.2], "range": [12.5, 10.3, 8.7], "range_without_RPBE": [4.1, 3.4, 2.9]}}}, "in_rev-vdW-DF2": {"apart": {"CH3CHCH2*": "C to 1 Ni (×2)", "CH3CHCH*": "C to 1 Al and 2 Ni; C to 1 Ni", "H*": "H to 1 Al and 2 Ni"}, "along_the_path": {"before": {"eV_against_the_top_on_the_structures_mesh": -0.77, "parting_C1–H3_Å": 1.09, "bonded": "C to 1 Ni (×2)"}, "top": {"eV_against_the_top_on_the_structures_mesh": 0.0, "parting_C1–H3_Å": 1.78, "bonded": "C to 1 Al and 2 Ni; H to 1 Ni; C to 1 Ni"}, "after": {"eV_against_the_top_on_the_structures_mesh": -0.47, "parting_C1–H3_Å": 3.01, "bonded": "C to 1 Al and 2 Ni; H to 1 Al and 2 Ni; C to 1 Ni"}}, "at_the_top": {"bonds_to_the_slab_Å": {"C1–Ni(s)": [1.99, 2.06], "C1–Al(s)": [2.21], "H3–Ni(s)": [1.49], "C4–Ni(s)": [2.08]}, "own_bonds_Å": {"C1–H2": 1.12, "C1–C4": 1.43, "C4–H5": 1.1, "C4–C6": 1.51, "C6–H7": 1.1, "C6–H8": 1.1, "C6–H9": 1.1}, "bader_charge_e": -0.71, "bader_charges_e": {"C1": -0.58, "H2": 0.01, "H3": -0.07, "C4": -0.11, "H5": -0.01, "C6": 0.03, "H7": 0.01, "H8": 0.0, "H9": 0.02}, "work_function_eV": {"clean": 4.89, "with_it": 4.24}, "d_band_centre_of_the_bonded_atoms_when_clean_eV": -1.53, "largest_move_of_a_slab_atom_Å": 0.22, "wavenumbers_cm-1": "716i 77 134 190 242 263 320 337 432 541 789 825 920 999 1031 1178 1191 1350 1358 1421 1433 1883 2770 2906 2916 2982 3010", "structure_Å": "C1 0.00 0.00 1.38; H2 0.73 -0.62 1.96; H3 -1.59 -0.81 1.48; C4 -0.16 1.29 1.99; H5 -1.19 1.67 2.10; C6 0.74 1.76 3.11; H7 0.36 1.41 4.08; H8 1.77 1.38 2.98; H9 0.79 2.85 3.14; Al(s) 1.40 -0.89 -0.08; Ni(s) -1.20 -0.84 0.04; Ni(s) 0.50 1.47 0.03"}}, "notes": ["In RPBE the reactant lies above the free molecule at this structure, so that method's rates here mean little.", "No barrier was sought between the gas and its adsorbed state."], "run_times": ["a search for a fragment's poses with the learned potential PET-MAD (73 atoms): 137 s on 16 vCPUs (AMD EPYC).", "a search for a step's saddles with the learned potential PET-MAD (73 atoms): 459 s on 16 vCPUs (AMD EPYC).", "rev-vdW-DF2 search for a saddle and its ends in our DFT code, with the learned potential PET-MAD choosing the steps (73 atoms): 347 s on 16 vCPUs (AMD EPYC).", "rev-vdW-DF2 relaxation of a slab in our DFT code (64 atoms): 23 s on 16 vCPUs (AMD EPYC).", "rev-vdW-DF2 single point on a slab in our DFT code, with a search for lower electronic states, 3 runs (64 to 73 atoms): 12 to 181 s each on 16 vCPUs (AMD EPYC).", "r²SCAN+rVV10 single point on a slab in our DFT code, with a search for lower electronic states, 2 runs (64 to 73 atoms): 68 to 94 s each on 16 vCPUs (AMD EPYC).", "optB88-vdW single point on a slab in our DFT code, with a search for lower electronic states, 2 runs (64 to 73 atoms): 25 to 29 s each on 16 vCPUs (AMD EPYC).", "RPBE single point on a slab in our DFT code, with a search for lower electronic states, 2 runs (64 to 73 atoms): 17 to 23 s each on 16 vCPUs (AMD EPYC).", "searches for saddles and their ends with a learned potential, and not DFT (73 atoms): 23 s on one shared H100.", "rev-vdW-DF2 force constants of an adsorbate by finite differences in our DFT code, 2 runs (73 atoms): 207 to 253 s each on 16 vCPUs (AMD EPYC)."]}